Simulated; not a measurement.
{"formula": "K2ZnBr4", "space_group": "P2_1", "property": "electric field gradients and quadrupole couplings", "method": {"name": "r²SCAN+rVV10", "program": "dft", "known_error": "In our tests on 74 crystals, 83 quadrupole couplings of various elements lay typically 10% from the measured ones, and within 25% four times in five, though small ones can be far off."}, "notes": ["The gradients are for atoms at rest. Vzz is the tensor's principal value of largest size. A coupling is the size of eQVzz/h, for the isotope's tabulated quadrupole moment Q (Stone, IAEA, INDC(NDS)-0833, 2021). A site's number counts its element's sites in the structure's order.", "The remaining notes are on the crystal's structure and ground state.", "The gap of a halide in r²SCAN+rVV10 is typically 25 to 35% too narrow, by our tests."], "caution": "Some of these results are doubtful; see the notes after them.", "values": {"sites": {"K1": {"Vzz_1e21_V_per_m2": -0.83, "asymmetry": 0.32, "isotope": "39K", "quadrupole_coupling_size_MHz": 1.22, "highest_NQR_line_MHz": 0.618}, "K2": {"Vzz_1e21_V_per_m2": 0.4, "asymmetry": 0.83, "isotope": "39K", "quadrupole_coupling_size_MHz": 0.577, "highest_NQR_line_MHz": 0.32}, "Zn": {"Vzz_1e21_V_per_m2": 0.76, "asymmetry": 0.4, "isotope": "67Zn", "quadrupole_coupling_size_MHz": 2.24, "highest_NQR_line_MHz": 0.651}, "Br1": {"Vzz_1e21_V_per_m2": 18.8, "asymmetry": 0.02, "Vzz_axis": "towards a neighbouring Zn", "isotope": "79Br", "quadrupole_coupling_size_MHz": 141, "highest_NQR_line_MHz": 70.3}, "Br2": {"Vzz_1e21_V_per_m2": 18.4, "asymmetry": 0.02, "Vzz_axis": "towards a neighbouring Zn", "isotope": "79Br", "quadrupole_coupling_size_MHz": 137, "highest_NQR_line_MHz": 68.6}, "Br3": {"Vzz_1e21_V_per_m2": 23.2, "asymmetry": 0.11, "Vzz_axis": "towards a neighbouring Zn", "isotope": "79Br", "quadrupole_coupling_size_MHz": 173, "highest_NQR_line_MHz": 86.6}, "Br4": {"Vzz_1e21_V_per_m2": 23.5, "asymmetry": 0.18, "Vzz_axis": "towards a neighbouring Zn", "isotope": "79Br", "quadrupole_coupling_size_MHz": 175, "highest_NQR_line_MHz": 88.1}}}, "structure": {"cell": {"a": 7.167, "b": 7.399, "c": 8.934, "beta": 108.71}, "sites": [["K", "2a", 0.2124, 0, 0.05], ["K", "2a", 0.2704, -0.0021, 0.571], ["Zn", "2a", 0.2189, 0.5308, 0.7961], ["Br", "2a", 0.0181, 0.2634, 0.7427], ["Br", "2a", 0.0241, 0.2702, 0.2703], ["Br", "2a", 0.4006, 0.5582, 0.073], ["Br", "2a", 0.419, 0.5506, 0.6272]], "relaxed_in": "r²SCAN+rVV10", "starting_structure": "a measured one from the Crystallography Open Database"}, "ground_state": {"method": "r²SCAN+rVV10", "program": "dft", "energy_above_hull_meV_per_atom": 0, "magnetic_order": "none"}, "notes_on_the_results": {"notes": ["By Löwdin's projections, Br1's p orbital along the axis of Vzz holds 1.80 electrons, and the two across it 1.94 each on average; Br3's p orbital along the axis of Vzz holds 1.79 electrons, and the two across it 1.95 each on average; Br4's p orbital along the axis of Vzz holds 1.79 electrons, and the two across it 1.95 each on average. These counts move charge from anions to cations, so they compare only between sites with like neighbours, and to about 0.03 electron. In our tests an imbalance of under 0.2 electron followed the gradient poorly.", "Where the asymmetry is near 1, Vzz's sign and axis say little."]}, "run_times": {"this_property": ["r²SCAN+rVV10 single point with electric field gradients (14 atoms, 90 k-points): 12 s on 16 vCPUs (AMD EPYC).", "r²SCAN+rVV10 single point (14 atoms, 90 k-points): 17 s on 16 vCPUs (AMD EPYC).", "Together these used 7.7 vCPU-minutes."]}}